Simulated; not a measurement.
{"formula": "ScPt2Ga", "space_group": "I4/mmm", "property": "optical response and colour of a metal", "method": {"name": "r²SCAN", "program": "dft", "known_error": "In our tests on 21 metals, its reflectance near 633 nm missed the measured one by 4 percentage points in the median, but by 19 to 28 in copper, TiN and AuAl₂, and in an earlier test by 38 in VN."}, "notes": ["The spectrum is that of independent particles, without local fields or spin–orbit coupling. The free electrons' damping isn't calculated, but taken as 0.1 eV. The transitions between bands are smeared by 0.1 eV, and their lifetimes, which would smooth peaks and dips, are left out.", "A reflectance is a flat surface's at normal incidence, and the colour is that of its mirror reflection in daylight. They and ε are means over polarisations. The film is free-standing and has that mean ε, and the sunlight is AM1.5G. The sphere is far smaller than the wavelength, and a value for a range is a mean over photon energy.", "The lowest plasmon is taken as the first energy at which ε₁ rises through zero with an ε₂ under 2, or under 5 if that zero is sharp. The strongest peak of energy loss can lie far higher. Over 8 eV ε₁ often grazes zero, so the plasmon can be many eV wide, and another zero could have counted. Its energy hasn't been tested against measurement."], "structure": {"cell": {"a": 4.064, "c": 7.657}, "sites": [["Sc", "2a", 0, 0, 0], ["Pt", "4d", 0, 0.5, 0.25], ["Ga", "2b", 0, 0, 0.5]], "relaxed_in": "r²SCAN", "starting_structure": "a calculated one from the Open Quantum Materials Database"}, "values": {"unscreened_plasma_energy_of_free_electrons_eV": 2.52, "least_unscreened_plasma_energy_over_polarisations_eV": 2.16, "polarisation_of_plasmon_and_onset": "along c", "lowest_plasmon_eV": 13.77, "interband_onset_eV": null, "reflectance_percent": {"450 nm": 54, "550 nm": 60, "633 nm": 60, "650 nm": 60}, "permittivity_at_633_nm": {"ε1": -1.1, "ε2": 20}, "interband_ε2": {"0.5 eV": 46, "0.75 eV": 46, "1 eV": 61, "1.25 eV": 52, "1.5 eV": 37, "2 eV": 20, "3 eV": 15, "5 eV": 10}, "plasmonic_quality_−ε1/ε2_at_633_nm": 0.06, "colour_CIELAB": {"L*": 82, "a*": -2, "b*": 5, "C*": 5}, "sunlight_absorbed_by_an_opaque_piece_percent": 40, "daylight_through_a_10_nm_film_percent": 23, "width_of_hyperbolic_range_eV": 0.0, "absorption_of_a_small_sphere_in_water_um2_per_um3": {"400 to 700 nm": 15, "700 to 1350 nm": 3.4}, "mean_interband_ε2_from_800_to_2500_nm": 50}, "ground_state": {"method": "r²SCAN", "program": "dft", "energy_above_hull_meV_per_atom": 69, "magnetic_order": "none"}, "notes_on_the_results": {"notes": ["The free electrons' plasma energy is 2.52 eV (2.2 across c and 3.1 along c). The plasmon is given for light polarised along c, where the crystal conducts best. That polarisation's ε₁ first rises through zero at 0.30 eV, but with an ε₂ of 105 that is too damped to count as a plasmon. The lowest zero that is sharp, or has little loss, is the plasmon at 13.77 eV.", "Up to 8 eV, the mean ε₂ of the transitions between bands has a local peak of 61 at 1.0 eV. For light polarised along c, the ε₂ of the transitions between bands is already over 1 at 0.3 eV, the lowest energy that is looked at, so no onset is given. A clear window, in which it stays under 1 just above the plasmon, is looked for only where the plasmon lies under 5 eV.", "At 633 nm, by axis, ε is 11 + 22i across c and −25 + 18i along c. Depending on the polarisation, it reflects 50% across c and 80% along c, a contrast of 30 points.", "The absorption of a small sphere of it in water has no strong, clear peak between 0.5 and 5 eV, but rises to 47 μm² per μm³ by 5 eV. The sphere's plasmon needs ε₁ near −3.5 and a small ε₂.", "From 1.18 eV to 3.08 eV, ε₁ is negative for one polarisation and positive for another, and that is the widest of several such stretches. But to count as hyperbolic it has to be larger in size than ε₂ in both, and no such range is 0.05 eV wide. Within that stretch it comes nearest at 1.88 eV, where ε is 11 + 21i across c and −28 + 21i along c.", "The remaining notes are on the crystal's structure and ground state.", "Another structure of this formula, one from OQMD in space group P6_3/mmc, lies 62 meV per atom below the crystal.", "Spin–orbit coupling takes the ground state's density of states at the Fermi level from 0.18 to 0.13 per eV per atom."]}, "run_times": {"this_property": ["r²SCAN single point with independent-particle optics (4 atoms, 972 k-points, 486-point k-mesh for the optics, 66 bands, k·p interpolation between the k-points): 54 s on 4 vCPUs (Intel Xeon)."]}}